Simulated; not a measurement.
{"material": "Au₂Ga on Si(001)", "family": "metallic compounds on silicon and germanium", "design": {"semiconductor": "Si", "face": "(001)", "contact": "Au2Ga"}, "name": "Au₂Ga on Si(001)", "semiconductor": "Si", "semiconductor_face": "(001)", "contact": "Au2Ga", "contact_structure": "relaxed from COD 1510410", "contact_space_group": "Cmc2_1", "spin": "none, so any magnetic order is left out", "terminating_element": null, "segregated_element": null, "method": "Periodic cells of alternating semiconductor and contact, each with two interfaces and its own orientation of the contact, which takes the strain. The learned potential PET-MAD chose each cell's endings and arrangement. Our DFT code then relaxed all but the semiconductor's middle in r²SCAN (PAW, 480 eV). A barrier joins r²SCAN's Fermi level to the bulk's HSE06 band edges through the electrostatic potential in that middle, with spin–orbit coupling in the valence edge. It and the interface energy are means of the cell's two interfaces. The interface energy is against the bulk semiconductor and the strained contact, whose strain energy is the learned potential's, at the chemical potentials given, which are in the middle of any range that is left free, and against the pure element for any added atoms. That with no reservoir has each cell at the potentials that favour it least, of those that the two crystals allow. A relaxation has settled once its forces are under 0.12 eV/Å and the next step promises under 0.03 eV, or once they are under 0.35 eV/Å and two steps have gained under 0.03 eV.", "check_against_measurements": {"summary": "This method failed its comparison with measurements on such contacts. Against published barriers of 12 compound contacts on Si and Ge, half of them sputtered nitrides and most with one reading, it was 0.30 eV off (root mean square). The difference between two contacts was 0.36 eV off, which is worse than the 0.26 eV of predicting none, and had the right sign in only 7 of 18 pairs that differ by 0.2 eV or more. Three of the nitrides, including the worst miss, had an amorphous layer at the interface, which the calculation lacks, but it fails without them too. SiGe and interface energies are unchecked. So these values are this method's, and aren't known to be a real contact's.", "properties": {}}, "notes": ["every interface is clean and at 0 K; the search lets the outer 3 to 4 Å of each crystal mix, which for a reactive metal can take up most or all of the contact, as that may be only 11 Å thick", "the search is short and can miss the lowest arrangement, and the barriers have no image lowering or band bending", "the k-mesh is shifted to leave out the zone's centre, so states at a band's very edge aren't sampled; a negative barrier means that the Fermi level lies in the band, and its size is rough", "VASP supplied the band edges' small steps from the k-mesh to the true extrema, and the spin–orbit shift"], "caution": "Some of these results are doubtful; see the notes after them.", "electron_barrier_eV": 0.72, "hole_barrier_eV": 0.4, "hse06_band_gap_eV": 1.12, "interface_energy_J_per_m2": 0.55, "interface_energy_with_no_reservoir_J_per_m2": 0.57, "values_are": "means over the cells", "cells_without_a_result": 0, "barrier_standard_error_eV": 0.1, "barrier_standard_error_is": "from the 0.14 eV by which such a contact's cells usually scatter", "chemical_potentials_against_the_elements_eV": {"Si": 0.0, "Au": -0.1, "Ga": -0.21}, "cells": [{"contact_face": "(010)", "contact_strains_percent": [2.2, 0.2], "area_angstrom2": 118.4, "formula": "Au89Ga46Si158", "electron_barrier_eV": 0.71, "hole_barrier_eV": 0.41, "interface_energy_J_per_m2": 0.57, "k_mesh": [4, 2, 1], "largest_force_eV_per_angstrom": 0.069, "relaxation_settled": true, "thickest_mixed_layer_angstrom": 0.0, "contact_atoms": 135, "contact_atoms_over_3.6_angstrom_from_the_semiconductors": 105, "structure_from_the_learned_potential": {"lattice_angstrom": [[7.693, 0.0, 0.0], [0.0, 15.386, 0.0], [-4.458, -3.404, 48.013]], "species": ["Ga", "Ga", "Ga", "Ga", "Au", "Ga", "Au", "Au", "Au", "Au", "Au", "Au", "Au", "Au", "Au", "Au", "Ga", "Au", "Ga", "Ga", "Ga", "Ga", "Au", "Ga", "Au", "Au", "Au", "Au", "Au", "Au", "Au", "Au", "Si", "Si", "Si", "Si", "Si", "Si", "Si", "Si", "Si", "Si", "Si", "Si", "Si", "Si", "Si", "Si", "Si", "Si", "Si", "Si", "Si", "Si", "Si", "Si", "Si", "Si", "Si", "Si", "Si", "Si", "Si", "Si", "Si", "Si", "Si", "Si", "Si", "Si", "Si", "Si", "Si", "Si", "Si", "Si", "Si", "Si", "Si", "Si", "Si", "Si", "Si", "Si", "Si", "Si", "Si", "Si", "Si", "Si", "Si", "Si", "Si", "Si", "Si", "Si", "Si", "Si", "Si", "Si", "Si", "Si", "Si", "Si", "Si", "Si", "Si", "Si", "Si", "Si", "Si", "Si", "Si", "Si", "Si", "Si", "Si", "Si", "Si", "Si", "Si", "Si", "Si", "Si", "Si", "Si", "Si", "Si", "Si", "Si", "Si", "Si", "Si", "Si", "Si", "Si", "Si", "Si", "Si", "Si", "Si", "Si", "Si", "Si", "Si", "Si", "Si", "Si", "Si", "Si", "Si", "Si", "Si", "Si", "Si", "Si", "Si", "Si", "Si", "Si", "Si", "Si", "Si", "Si", "Si", "Si", "Si", "Si", "Si", "Si", "Si", "Si", "Si", "Si", "Si", "Si", "Si", "Si", "Si", "Si", "Si", "Si", "Si", "Si", "Si", "Si", "Si", "Si", "Si", "Si", "Au", "Ga", "Au", "Au", "Ga", "Au", "Au", "Au", "Ga", "Au", "Au", "Au", "Ga", "Au", "Ga", "Au", "Au", "Ga", "Au", "Ga", "Au", "Ga", "Ga", "Ga", "Au", "Au", "Au", "Au", "Au", "Au", "Au", "Au", "Au", "Au", "Au", "Au", "Au", "Au", "Ga", "Ga", "Ga", "Ga", "Ga", "Ga", "Ga", "Ga", "Ga", "Ga", "Au", "Au", "Au", "Au", "Au", "Au", "Au", "Au", "Au", "Au", "Au", "Au", "Au", "Au", "Au", "Ga", "Ga", "Ga", "Ga", "Ga", "Au", "Au", "Au", "Au", "Au", "Au", "Au", "Au", "Au", "Au", "Ga", "Ga", "Ga", "Ga", "Ga", "Au", "Au", "Au", "Au", "Au", "Au", "Au", "Au", "Au", "Au", "Au", "Au", "Au", "Au", "Au", "Ga", "Ga", "Ga", "Ga", "Ga"], "cartesian_positions_angstrom": [[6.928, 14.949, -18.13], [3.168, 9.707, -17.61], [3.461, 6.139, -17.883], [5.348, 3.167, -17.714], [7.662, 11.713, -18.174], [2.167, 12.821, -17.252], [5.998, 5.674, -17.574], [-0.037, 2.054, -17.383], [1.224, 4.805, -17.904], [4.579, 14.219, -17.253], [5.708, 9.762, -17.207], [0.699, 9.086, -17.179], [3.089, 2.737, -16.723], [1.949, 15.377, -16.591], [2.753, 7.654, -15.95], [3.796, 11.484, -15.855], [0.303, 6.692, -16.284], [7.453, 13.506, -16.038], [5.252, 7.539, -15.834], [7.515, 10.996, -15.452], [4.254, 0.632, -15.359], [0.715, 3.747, -15.527], [5.926, 2.717, -15.122], [7.504, 0.497, -15.019], [5.168, 13.481, -14.493], [1.917, 9.835, -14.383], [2.198, 13.491, -14.347], [6.128, 5.535, -14.432], [5.584, 9.654, -14.333], [2.034, 1.78, -14.27], [1.67, 5.712, -14.209], [5.788, 0.493, -13.118], [5.816, 7.568, -13.065], [2.025, 7.801, -13.052], [5.676, 11.661, -12.983], [5.774, 3.685, -12.901], [1.905, 11.655, -12.843], [1.898, 3.744, -12.858], [1.951, 15.288, -12.729], [0.061, 7.708, -11.698], [3.91, 7.656, -11.659], [7.608, 11.621, -11.599], [7.606, 0.05, -11.574], [3.973, 0.037, -11.562], [3.842, 11.552, -11.513], [3.851, 3.789, -11.571], [7.68, 3.8, -11.52], [7.678, 9.631, -10.291], [7.706, 5.798, -10.256], [3.856, 5.753, -10.246], [3.87, 9.575, -10.245], [7.643, 13.512, -10.207], [3.877, 13.501, -10.194], [0.013, 1.908, -10.147], [3.853, 1.911, -10.158], [1.918, 9.601, -8.915], [1.931, 5.764, -8.872], [1.91, 13.489, -8.868], [5.78, 5.777, -8.88], [5.783, 9.608, -8.872], [5.768, 13.468, -8.799], [5.774, 1.928, -8.806], [1.933, 1.917, -8.805], [1.924, 11.525, -7.533], [1.921, 7.703, -7.512], [5.781, 7.692, -7.5], [5.773, 3.87, -7.482], [5.779, 11.521, -7.48], [1.932, 3.853, -7.48], [1.925, 15.385, -7.464], [5.765, 15.393, -7.451], [3.835, 11.534, -6.138], [3.841, -0.004, -6.108], [3.854, 3.857, -6.116], [3.851, 7.693, -6.138], [0.018, 11.536, -6.131], [0.001, -0.001, -6.114], [-0.0, 3.856, -6.124], [0.006, 7.689, -6.132], [3.846, 13.462, -4.76], [3.846, 1.923, -4.76], [3.846, 5.77, -4.76], [3.846, 9.616, -4.76], [0.0, 13.462, -4.76], [0.0, 1.923, -4.76], [0.0, 5.77, -4.76], [0.0, 9.616, -4.76], [5.77, 9.616, -3.4], [5.77, 13.462, -3.4], [5.77, 1.923, -3.4], [5.77, 5.77, -3.4], [1.923, 9.616, -3.4], [1.923, 13.462, -3.4], [1.923, 1.923, -3.4], [1.923, 5.77, -3.4], [5.77, 11.539, -2.04], [5.77, 15.386, -2.04], [5.77, 3.846, -2.04], [5.77, 7.693, -2.04], [1.923, 11.539, -2.04], [1.923, 15.386, -2.04], [1.923, 3.846, -2.04], [1.923, 7.693, -2.04], [0.0, 7.693, -0.68], [0.0, 11.539, -0.68], [0.0, 0.0, -0.68], [0.0, 3.846, -0.68], [3.846, 7.693, -0.68], [3.846, 11.539, -0.68], [3.846, 0.0, -0.68], [3.846, 3.846, -0.68], [0.0, 9.616, 0.68], [0.0, 13.462, 0.68], [0.0, 1.923, 0.68], [0.0, 5.77, 0.68], [3.846, 9.616, 0.68], [3.846, 13.462, 0.68], [3.846, 1.923, 0.68], [3.846, 5.77, 0.68], [1.923, 5.77, 2.04], [1.923, 9.616, 2.04], [1.923, 13.462, 2.04], [1.923, 1.923, 2.04], [5.77, 5.77, 2.04], [5.77, 9.616, 2.04], [5.77, 13.462, 2.04], [5.77, 1.923, 2.04], [1.923, 7.693, 3.4], [1.923, 11.539, 3.4], [1.923, 15.386, 3.4], [1.923, 3.846, 3.4], [5.77, 7.693, 3.4], [5.77, 11.539, 3.4], [5.77, 15.386, 3.4], [5.77, 3.846, 3.4], [3.846, 3.846, 4.76], [3.846, 7.693, 4.76], [3.846, 11.539, 4.76], [3.846, 0.0, 4.76], [0.0, 3.846, 4.76], [0.0, 7.693, 4.76], [0.0, 11.539, 4.76], [0.0, 0.0, 4.76], [3.831, 5.774, 6.131], [3.822, 9.615, 6.144], [3.852, 13.452, 6.106], [3.857, 1.927, 6.102], [7.68, 5.77, 6.137], [7.68, 9.613, 6.144], [7.694, 13.455, 6.103], [-0.004, 1.933, 6.112], [1.928, 13.425, 7.446], [1.932, 1.95, 7.448], [5.764, 1.944, 7.468], [5.773, 13.443, 7.464], [5.75, 5.776, 7.499], [5.749, 9.615, 7.52], [1.915, 5.768, 7.51], [1.905, 9.618, 7.541], [1.949, 15.373, 8.723], [5.779, -0.003, 8.78], [5.76, 3.849, 8.858], [5.762, 11.55, 8.879], [1.926, 3.829, 8.877], [1.908, 11.568, 8.904], [5.736, 7.683, 8.901], [1.894, 7.681, 8.906], [0.057, 15.352, 10.066], [3.832, 0.011, 10.098], [7.678, 3.822, 10.216], [3.851, 11.583, 10.253], [3.855, 3.814, 10.252], [3.812, 7.643, 10.29], [7.659, 11.562, 10.286], [7.654, 7.684, 10.288], [0.041, 1.825, 11.465], [3.883, 13.574, 11.561], [3.836, 9.627, 11.572], [7.694, 13.561, 11.576], [3.896, 1.843, 11.557], [7.64, 5.717, 11.63], [7.624, 9.63, 11.665], [3.816, 5.694, 11.679], [1.939, 1.788, 12.858], [5.863, 1.324, 12.793], [1.949, 13.641, 12.896], [5.801, 14.219, 12.857], [1.915, 9.716, 12.937], [1.847, 5.6, 13.013], [5.744, 5.543, 13.036], [5.705, 9.907, 13.07], [4.574, 11.837, 14.287], [6.056, 3.437, 14.222], [1.956, 11.719, 14.37], [1.683, 7.618, 14.379], [1.673, 3.648, 14.401], [2.03, 0.038, 14.505], [5.579, 7.424, 14.508], [7.378, 10.451, 14.881], [3.557, 9.329, 15.033], [6.792, 0.936, 15.18], [6.073, 13.62, 15.216], [3.933, 3.546, 15.691], [0.044, 8.306, 16.275], [4.306, 0.174, 16.002], [1.184, 5.672, 16.314], [2.886, 13.488, 16.461], [6.25, 5.561, 16.035], [2.062, 1.889, 16.565], [7.604, 3.267, 16.633], [4.93, 11.498, 16.933], [2.296, 10.743, 16.948], [5.236, 8.785, 16.864], [0.444, 14.593, 16.692], [0.058, 11.981, 16.95], [2.605, 8.134, 17.529], [3.958, 5.532, 17.243], [5.448, 2.038, 17.45], [3.287, 0.554, 18.696], [4.565, 13.216, 19.102], [1.736, 3.922, 18.632], [0.232, 6.939, 18.835], [6.554, 9.959, 18.828], [0.338, 0.965, 18.67], [1.595, 13.475, 18.974], [6.402, 4.456, 18.744], [5.042, 7.442, 19.048], [3.413, 10.541, 19.231], [5.752, 0.04, 19.389], [6.969, 12.395, 19.593], [4.092, 3.074, 19.398], [2.661, 6.232, 19.543], [1.158, 9.228, 19.717], [1.893, 0.034, 20.848], [3.154, 12.289, 21.263], [0.372, 3.053, 20.682], [6.561, 6.137, 20.929], [5.134, 9.198, 21.026], [5.484, 13.437, 21.83], [7.302, 10.435, 21.663], [4.21, 1.099, 21.416], [2.663, 4.182, 21.41], [1.16, 7.207, 21.654], [7.137, 0.725, 21.468], [0.686, 13.235, 21.644], [5.615, 3.707, 21.415], [4.1, 6.762, 21.65], [2.665, 9.708, 21.781], [1.792, 1.92, 22.963], [3.033, 14.305, 23.178], [0.183, 4.826, 22.904], [6.359, 7.989, 23.156], [4.842, 10.74, 23.354], [5.344, 0.119, 23.632], [6.757, 12.386, 23.873], [4.04, 3.209, 23.526], [2.479, 5.898, 23.791], [0.946, 9.074, 23.784], [0.339, 15.083, 23.982], [1.55, 11.588, 23.704], [6.618, 2.498, 23.825], [5.192, 5.503, 23.923], [3.472, 8.303, 24.095], [1.016, 4.883, 25.647], [3.353, 1.632, 25.404], [-0.175, 8.07, 25.829], [5.831, 11.0, 26.087], [4.602, 13.692, 25.615], [0.803, 2.268, 25.588], [2.125, 14.426, 25.771], [6.323, 5.675, 26.2], [4.946, 8.519, 26.174], [3.342, 11.443, 25.498], [6.12, 0.796, 26.089], [-0.274, 13.446, 26.165], [3.994, 4.537, 26.236], [2.593, 7.22, 26.537], [0.977, 10.787, 26.393], [2.274, 3.077, 27.866], [3.481, 15.467, 27.757], [0.185, 6.468, 28.219], [6.446, 9.393, 28.421], [4.753, 12.853, 28.542], [7.123, 3.641, 27.742], [0.578, 16.206, 27.936], [4.969, 6.786, 28.223], [3.558, 10.292, 27.867], [1.562, 13.38, 28.315], [4.829, 2.504, 27.724], [6.02, 15.076, 28.665], [2.616, 5.49, 28.587], [1.272, 8.921, 28.219], [-0.58, 11.94, 28.505]]}, "structure_relaxed_in_r2scan": {"lattice_angstrom": [[7.693, 0.0, 0.0], [0.0, 15.386, 0.0], [-4.315, -2.886, 48.061]], "species": ["Ga", "Ga", "Ga", "Ga", "Au", "Ga", "Au", "Au", "Au", "Au", "Au", "Au", "Au", "Au", "Au", "Au", "Ga", "Au", "Ga", "Ga", "Ga", "Ga", "Au", "Ga", "Au", "Au", "Au", "Au", "Au", "Au", "Au", "Au", "Si", "Si", "Si", "Si", "Si", "Si", "Si", "Si", "Si", "Si", "Si", "Si", "Si", "Si", "Si", "Si", "Si", "Si", "Si", "Si", "Si", "Si", "Si", "Si", "Si", "Si", "Si", "Si", "Si", "Si", "Si", "Si", "Si", "Si", "Si", "Si", "Si", "Si", "Si", "Si", "Si", "Si", "Si", "Si", "Si", "Si", "Si", "Si", "Si", "Si", "Si", "Si", "Si", "Si", "Si", "Si", "Si", "Si", "Si", "Si", "Si", "Si", "Si", "Si", "Si", "Si", "Si", "Si", "Si", "Si", "Si", "Si", "Si", "Si", "Si", "Si", "Si", "Si", "Si", "Si", "Si", "Si", "Si", "Si", "Si", "Si", "Si", "Si", "Si", "Si", "Si", "Si", "Si", "Si", "Si", "Si", "Si", "Si", "Si", "Si", "Si", "Si", "Si", "Si", "Si", "Si", "Si", "Si", "Si", "Si", "Si", "Si", "Si", "Si", "Si", "Si", "Si", "Si", "Si", "Si", "Si", "Si", "Si", "Si", "Si", "Si", "Si", "Si", "Si", "Si", "Si", "Si", "Si", "Si", "Si", "Si", "Si", "Si", "Si", "Si", "Si", "Si", "Si", "Si", "Si", "Si", "Si", "Si", "Si", "Si", "Si", "Si", "Si", "Si", "Si", "Si", "Si", "Si", "Au", "Ga", "Au", "Au", "Ga", "Au", "Au", "Au", "Ga", "Au", "Au", "Au", "Ga", "Au", "Ga", "Au", "Au", "Ga", "Au", "Ga", "Au", "Ga", "Ga", "Ga", "Au", "Au", "Au", "Au", "Au", "Au", "Au", "Au", "Au", "Au", "Au", "Au", "Au", "Au", "Ga", "Ga", "Ga", "Ga", "Ga", "Ga", "Ga", "Ga", "Ga", "Ga", "Au", "Au", "Au", "Au", "Au", "Au", "Au", "Au", "Au", "Au", "Au", "Au", "Au", "Au", "Au", "Ga", "Ga", "Ga", "Ga", "Ga", "Au", "Au", "Au", "Au", "Au", "Au", "Au", "Au", "Au", "Au", "Ga", "Ga", "Ga", "Ga", "Ga", "Au", "Au", "Au", "Au", "Au", "Au", "Au", "Au", "Au", "Au", "Au", "Au", "Au", "Au", "Au", "Ga", "Ga", "Ga", "Ga", "Ga"], "cartesian_positions_angstrom": [[7.043, 14.633, -18.32], [3.072, 9.634, -17.603], [3.313, 6.089, -17.766], [5.173, 3.128, -17.622], [7.65, 11.74, -18.084], [2.345, 12.792, -17.428], [5.799, 5.588, -17.378], [-0.198, 1.983, -17.364], [1.127, 4.809, -17.983], [4.722, 14.42, -17.226], [5.624, 9.745, -17.26], [0.585, 9.091, -17.154], [2.83, 2.639, -16.895], [2.059, 15.265, -16.589], [2.652, 7.671, -15.866], [3.714, 11.396, -15.826], [0.244, 6.646, -16.354], [7.503, 13.615, -16.008], [5.18, 7.595, -15.797], [7.45, 11.072, -15.481], [4.244, 0.662, -15.225], [0.717, 3.746, -15.592], [5.964, 2.743, -15.046], [7.537, 0.569, -15.02], [5.158, 13.429, -14.556], [1.768, 9.829, -14.334], [2.227, 13.461, -14.351], [6.095, 5.576, -14.419], [5.634, 9.64, -14.31], [2.075, 1.798, -14.289], [1.598, 5.708, -14.184], [5.815, 0.412, -13.111], [5.819, 7.566, -13.015], [2.017, 7.785, -13.021], [5.684, 11.672, -12.997], [5.755, 3.777, -12.861], [1.914, 11.66, -12.827], [1.865, 3.742, -12.848], [1.973, 15.27, -12.75], [0.058, 7.7, -11.672], [3.908, 7.665, -11.641], [7.606, 11.632, -11.607], [7.647, 0.032, -11.584], [3.972, 0.015, -11.572], [3.859, 11.546, -11.529], [3.821, 3.816, -11.554], [7.662, 3.797, -11.497], [7.678, 9.641, -10.3], [7.71, 5.795, -10.245], [3.843, 5.771, -10.232], [3.876, 9.584, -10.24], [7.654, 13.512, -10.204], [3.887, 13.487, -10.199], [0.015, 1.889, -10.15], [3.85, 1.903, -10.179], [1.917, 9.616, -8.911], [1.924, 5.779, -8.858], [1.923, 13.493, -8.878], [5.78, 5.782, -8.876], [5.79, 9.611, -8.871], [5.772, 13.47, -8.804], [5.772, 1.915, -8.819], [1.936, 1.922, -8.809], [1.931, 11.543, -7.53], [1.916, 7.71, -7.508], [5.775, 7.695, -7.498], [5.78, 3.861, -7.496], [5.781, 11.526, -7.486], [1.931, 3.862, -7.48], [1.927, 15.381, -7.469], [5.765, 15.389, -7.453], [3.844, 11.536, -6.136], [3.843, -0.002, -6.106], [3.857, 3.852, -6.124], [3.844, 7.698, -6.135], [0.016, 11.537, -6.133], [0.003, 0.0, -6.111], [0.004, 3.85, -6.123], [0.001, 7.693, -6.127], [3.846, 13.462, -4.76], [3.846, 1.923, -4.76], [3.846, 5.77, -4.76], [3.846, 9.616, -4.76], [0.0, 13.462, -4.76], [0.0, 1.923, -4.76], [0.0, 5.77, -4.76], [0.0, 9.616, -4.76], [5.77, 9.616, -3.4], [5.77, 13.462, -3.4], [5.77, 1.923, -3.4], [5.77, 5.77, -3.4], [1.923, 9.616, -3.4], [1.923, 13.462, -3.4], [1.923, 1.923, -3.4], [1.923, 5.77, -3.4], [5.77, 11.539, -2.04], [5.77, 15.386, -2.04], [5.77, 3.846, -2.04], [5.77, 7.693, -2.04], [1.923, 11.539, -2.04], [1.923, 15.386, -2.04], [1.923, 3.846, -2.04], [1.923, 7.693, -2.04], [0.0, 7.693, -0.68], [0.0, 11.539, -0.68], [0.0, 0.0, -0.68], [0.0, 3.846, -0.68], [3.846, 7.693, -0.68], [3.846, 11.539, -0.68], [3.846, 0.0, -0.68], [3.846, 3.846, -0.68], [0.0, 9.616, 0.68], [0.0, 13.462, 0.68], [0.0, 1.923, 0.68], [0.0, 5.77, 0.68], [3.846, 9.616, 0.68], [3.846, 13.462, 0.68], [3.846, 1.923, 0.68], [3.846, 5.77, 0.68], [1.923, 5.77, 2.04], [1.923, 9.616, 2.04], [1.923, 13.462, 2.04], [1.923, 1.923, 2.04], [5.77, 5.77, 2.04], [5.77, 9.616, 2.04], [5.77, 13.462, 2.04], [5.77, 1.923, 2.04], [1.923, 7.693, 3.4], [1.923, 11.539, 3.4], [1.923, 15.386, 3.4], [1.923, 3.846, 3.4], [5.77, 7.693, 3.4], [5.77, 11.539, 3.4], [5.77, 15.386, 3.4], [5.77, 3.846, 3.4], [3.846, 3.846, 4.76], [3.846, 7.693, 4.76], [3.846, 11.539, 4.76], [3.846, 0.0, 4.76], [0.0, 3.846, 4.76], [0.0, 7.693, 4.76], [0.0, 11.539, 4.76], [0.0, 0.0, 4.76], [3.842, 5.772, 6.142], [3.839, 9.613, 6.145], [3.861, 13.45, 6.106], [3.855, 1.933, 6.108], [7.693, 5.77, 6.142], [7.691, 9.61, 6.143], [7.696, 13.457, 6.103], [0.0, 1.934, 6.107], [1.932, 13.429, 7.441], [1.928, 1.95, 7.448], [5.776, 1.951, 7.469], [5.783, 13.45, 7.468], [5.767, 5.778, 7.518], [5.766, 9.597, 7.519], [1.921, 5.765, 7.524], [1.916, 9.606, 7.533], [1.962, 15.378, 8.719], [5.795, 0.011, 8.78], [5.766, 3.85, 8.878], [5.785, 11.538, 8.854], [1.931, 3.825, 8.88], [1.912, 11.557, 8.876], [5.748, 7.683, 8.922], [1.902, 7.679, 8.919], [0.072, 15.361, 10.061], [3.849, 0.032, 10.089], [7.695, 3.824, 10.242], [3.862, 11.58, 10.201], [3.851, 3.827, 10.268], [3.817, 7.668, 10.307], [7.68, 11.537, 10.269], [7.67, 7.676, 10.308], [0.056, 1.824, 11.485], [3.904, 13.558, 11.498], [3.817, 9.666, 11.562], [7.683, 13.535, 11.529], [3.918, 1.852, 11.573], [7.651, 5.721, 11.656], [7.633, 9.616, 11.673], [3.79, 5.719, 11.69], [1.966, 1.77, 12.866], [5.88, 1.275, 12.796], [1.963, 13.627, 12.792], [5.798, 14.185, 12.809], [1.919, 9.792, 12.92], [1.848, 5.634, 13.061], [5.728, 5.558, 13.007], [5.699, 9.974, 13.024], [4.589, 11.96, 14.214], [6.005, 3.449, 14.174], [1.94, 11.804, 14.364], [1.719, 7.666, 14.476], [1.716, 3.637, 14.41], [2.046, -0.036, 14.447], [5.62, 7.462, 14.423], [7.387, 10.439, 14.863], [3.592, 9.388, 14.913], [6.763, 1.017, 15.204], [6.172, 13.668, 15.181], [3.93, 3.417, 15.769], [-0.008, 8.314, 16.296], [4.316, 0.171, 16.083], [1.062, 5.604, 16.303], [2.935, 13.47, 16.432], [6.116, 5.562, 15.979], [1.941, 1.773, 16.552], [7.542, 3.292, 16.616], [4.93, 11.467, 16.831], [2.271, 10.758, 16.904], [5.165, 8.71, 16.813], [0.441, 14.648, 16.7], [0.025, 11.993, 16.941], [2.594, 8.025, 17.335], [3.908, 5.408, 17.292], [5.452, 1.967, 17.565], [3.245, 0.624, 18.841], [4.553, 13.166, 19.022], [1.728, 3.822, 18.655], [0.174, 6.826, 18.78], [6.549, 9.906, 18.755], [0.328, 0.949, 18.769], [1.558, 13.589, 18.869], [6.415, 4.342, 18.817], [4.959, 7.419, 19.025], [3.477, 10.397, 19.103], [5.712, -0.019, 19.485], [7.031, 12.324, 19.527], [4.068, 3.095, 19.45], [2.614, 6.156, 19.51], [1.182, 9.134, 19.526], [1.929, -0.058, 21.001], [3.389, 12.136, 21.193], [0.271, 3.032, 20.685], [6.513, 6.117, 20.899], [5.173, 9.135, 20.987], [5.702, 13.34, 21.694], [7.408, 10.298, 21.621], [4.226, 1.007, 21.598], [2.603, 3.982, 21.542], [1.157, 7.106, 21.584], [7.171, 0.682, 21.515], [0.933, 12.974, 21.51], [5.486, 3.702, 21.508], [4.057, 6.637, 21.638], [2.631, 9.602, 21.647], [1.715, 1.639, 23.152], [3.158, 14.012, 23.169], [0.151, 4.7, 22.86], [6.358, 7.87, 23.051], [4.806, 10.755, 23.126], [5.437, -0.142, 23.681], [6.917, 12.207, 23.785], [3.937, 3.062, 23.692], [2.493, 5.792, 23.701], [0.983, 8.895, 23.783], [0.316, 14.638, 23.861], [1.697, 11.389, 23.667], [6.428, 2.332, 23.784], [5.289, 5.409, 23.972], [3.509, 8.232, 23.974], [0.84, 5.116, 25.596], [2.985, 1.728, 25.692], [-0.348, 7.903, 25.721], [5.739, 11.091, 25.788], [4.439, 13.937, 25.787], [0.544, 2.554, 25.556], [1.955, 14.66, 25.886], [6.072, 5.588, 26.455], [4.845, 8.643, 26.081], [3.224, 11.729, 25.612], [6.06, 0.896, 26.17], [-0.385, 13.497, 26.315], [3.679, 4.619, 26.104], [2.525, 7.317, 26.466], [0.855, 10.746, 26.287], [2.527, 3.278, 28.243], [3.56, 15.61, 28.011], [0.163, 6.658, 28.248], [6.61, 9.59, 28.229], [4.795, 13.073, 28.681], [7.385, 3.738, 27.879], [0.776, 16.4, 27.86], [4.93, 7.145, 28.27], [3.745, 10.458, 27.756], [1.515, 13.632, 28.483], [4.998, 2.806, 27.573], [6.183, 15.264, 28.59], [2.633, 5.781, 28.642], [1.47, 9.039, 28.147], [-0.564, 12.071, 28.483]]}}, {"contact_face": "(001)", "contact_strains_percent": [4.6, -5.9], "area_angstrom2": 118.4, "formula": "Au67Ga32Si128", "electron_barrier_eV": 0.73, "hole_barrier_eV": 0.39, "interface_energy_J_per_m2": 0.54, "k_mesh": [4, 2, 1], "largest_force_eV_per_angstrom": 0.029, "relaxation_settled": true, "thickest_mixed_layer_angstrom": 0.0, "contact_atoms": 99, "contact_atoms_over_3.6_angstrom_from_the_semiconductors": 72, "structure_from_the_learned_potential": {"lattice_angstrom": [[3.846, 7.693, 0.0], [-11.539, 7.693, 0.0], [2.664, -2.078, 37.41]], "species": ["Au", "Au", "Ga", "Ga", "Au", "Ga", "Ga", "Ga", "Au", "Ga", "Au", "Ga", "Ga", "Au", "Au", "Au", "Au", "Au", "Au", "Au", "Au", "Au", "Au", "Au", "Si", "Si", "Si", "Si", "Si", "Si", "Si", "Si", "Si", "Si", "Si", "Si", "Si", "Si", "Si", "Si", "Si", "Si", "Si", "Si", "Si", "Si", "Si", "Si", "Si", "Si", "Si", "Si", "Si", "Si", "Si", "Si", "Si", "Si", "Si", "Si", "Si", "Si", "Si", "Si", "Si", "Si", "Si", "Si", "Si", "Si", "Si", "Si", "Si", "Si", "Si", "Si", "Si", "Si", "Si", "Si", "Si", "Si", "Si", "Si", "Si", "Si", "Si", "Si", "Si", "Si", "Si", "Si", "Si", "Si", "Si", "Si", "Si", "Si", "Si", "Si", "Si", "Si", "Si", "Si", "Si", "Si", "Si", "Si", "Si", "Si", "Si", "Si", "Si", "Si", "Si", "Si", "Si", "Si", "Si", "Si", "Si", "Si", "Si", "Si", "Si", "Si", "Si", "Si", "Si", "Si", "Si", "Si", "Si", "Si", "Si", "Si", "Si", "Si", "Si", "Si", "Si", "Si", "Si", "Si", "Si", "Si", "Si", "Si", "Si", "Si", "Si", "Si", "Au", "Au", "Au", "Au", "Au", "Au", "Au", "Au", "Ga", "Ga", "Ga", "Ga", "Ga", "Ga", "Ga", "Au", "Au", "Au", "Ga", "Au", "Au", "Au", "Au", "Au", "Au", "Au", "Au", "Au", "Au", "Au", "Au", "Ga", "Ga", "Ga", "Ga", "Ga", "Ga", "Ga", "Ga", "Au", "Au", "Au", "Au", "Au", "Au", "Au", "Au", "Au", "Au", "Au", "Au", "Au", "Au", "Au", "Au", "Ga", "Ga", "Ga", "Ga", "Ga", "Ga", "Ga", "Ga", "Au", "Au", "Au", "Au", "Au", "Au", "Au", "Au", "Au", "Au", "Au", "Au"], "cartesian_positions_angstrom": [[3.198, 8.062, -14.663], [-6.121, 13.612, -14.708], [-1.378, 10.9, -14.36], [-3.878, 12.422, -14.21], [-5.361, 5.763, -14.44], [-1.667, 3.079, -13.891], [-9.642, 8.407, -13.955], [1.302, 6.801, -13.363], [-4.027, 9.811, -13.732], [-2.07, 8.053, -13.808], [0.155, 9.274, -13.144], [-9.021, 12.04, -13.291], [-6.042, 8.038, -13.252], [-2.698, 5.557, -13.266], [-7.921, 9.919, -12.613], [0.007, 4.666, -12.547], [-8.378, 6.594, -12.517], [0.02, 1.682, -12.324], [-7.791, 14.161, -12.272], [-3.734, 3.781, -11.543], [-3.807, 7.689, -11.727], [-3.896, 11.603, -11.626], [-0.126, 7.236, -11.246], [-7.07, 8.147, -10.67], [-3.804, 5.771, -10.23], [-0.022, 9.455, -10.265], [-7.757, 10.523, -10.227], [-3.836, 9.627, -10.274], [-7.67, 12.979, -10.191], [-0.015, 2.645, -10.149], [-7.683, 5.807, -10.173], [0.011, 5.117, -10.019], [-9.615, 9.817, -8.898], [-1.94, 1.971, -8.911], [-5.772, 9.655, -8.927], [-1.925, 9.58, -8.885], [-5.729, 5.762, -8.859], [-1.935, 5.712, -8.807], [1.973, 5.687, -8.824], [-5.779, 13.46, -8.853], [-9.623, 7.777, -7.596], [1.962, 7.703, -7.57], [-5.769, 7.717, -7.51], [-1.904, 7.673, -7.492], [-1.919, 11.514, -7.506], [-5.756, 11.55, -7.467], [-1.994, 3.814, -7.433], [1.926, 3.873, -7.356], [-7.664, 11.536, -6.084], [-7.675, 15.401, -6.164], [-3.839, 7.696, -6.132], [-3.83, 11.532, -6.123], [-7.711, 7.706, -6.166], [-0.042, 3.845, -6.093], [0.037, 7.694, -6.154], [-3.891, 3.838, -6.092], [-7.693, 13.462, -4.76], [0.0, 1.923, -4.76], [-3.846, 9.616, -4.76], [-7.693, 5.77, -4.76], [-7.693, 9.616, -4.76], [0.0, 5.77, -4.76], [0.0, 9.616, -4.76], [-3.846, 5.77, -4.76], [-5.77, 9.616, -3.4], [-5.77, 13.462, -3.4], [-1.923, 5.77, -3.4], [-1.923, 9.616, -3.4], [-5.77, 5.77, -3.4], [-9.616, 9.616, -3.4], [1.923, 5.77, -3.4], [-1.923, 1.923, -3.4], [-5.77, 11.539, -2.04], [-9.616, 7.693, -2.04], [-1.923, 7.693, -2.04], [-1.923, 11.539, -2.04], [-5.77, 7.693, -2.04], [-9.616, 11.539, -2.04], [1.923, 7.693, -2.04], [-1.923, 3.846, -2.04], [-3.846, 7.693, -0.68], [-3.846, 11.539, -0.68], [0.0, 3.846, -0.68], [0.0, 7.693, -0.68], [-3.846, 3.846, -0.68], [-7.693, 7.693, -0.68], [-7.693, 11.539, -0.68], [3.846, 7.693, -0.68], [-3.846, 9.616, 0.68], [-7.693, 5.77, 0.68], [0.0, 5.77, 0.68], [0.0, 9.616, 0.68], [-3.846, 5.77, 0.68], [-7.693, 9.616, 0.68], [-7.693, 13.462, 0.68], [0.0, 1.923, 0.68], [-1.923, 5.77, 2.04], [-1.923, 9.616, 2.04], [-9.616, 9.616, 2.04], [1.923, 5.77, 2.04], [-1.923, 1.923, 2.04], [-5.77, 5.77, 2.04], [-5.77, 9.616, 2.04], [-5.77, 13.462, 2.04], [-1.923, 7.693, 3.4], [-1.923, 11.539, 3.4], [-9.616, 11.539, 3.4], [1.923, 7.693, 3.4], [-1.923, 3.846, 3.4], [-5.77, 7.693, 3.4], [-5.77, 11.539, 3.4], [-9.616, 7.693, 3.4], [0.0, 3.846, 4.76], [0.0, 7.693, 4.76], [-7.693, 7.693, 4.76], [-7.693, 11.539, 4.76], [3.846, 7.693, 4.76], [-3.846, 3.846, 4.76], [-3.846, 7.693, 4.76], [-3.846, 11.539, 4.76], [0.007, 5.767, 6.102], [-0.006, 9.618, 6.117], [-7.702, 9.612, 6.138], [-7.673, 13.466, 6.13], [0.005, 1.924, 6.125], [-3.848, 5.767, 6.139], [-3.878, 9.615, 6.127], [-7.692, 5.767, 6.123], [1.921, 5.795, 7.456], [-1.943, 9.586, 7.457], [-1.924, 1.949, 7.473], [-1.895, 5.733, 7.477], [-5.793, 9.615, 7.527], [-5.784, 5.759, 7.503], [-5.748, 13.464, 7.512], [-9.623, 9.613, 7.512], [1.919, 7.722, 8.816], [-1.909, 7.656, 8.814], [-1.947, 11.493, 8.834], [1.917, 3.889, 8.819], [-5.811, 7.675, 8.895], [-5.786, 11.549, 8.906], [-1.917, 3.835, 8.893], [-9.599, 7.685, 8.903], [-3.834, 7.482, 10.154], [-3.883, 3.799, 10.199], [0.013, 7.804, 10.193], [-7.746, 11.714, 10.223], [3.815, 7.701, 10.196], [-3.84, 11.448, 10.223], [0.039, 3.887, 10.247], [-7.7, 7.717, 10.319], [-3.402, 9.433, 11.496], [0.328, 1.916, 11.642], [-7.861, 9.773, 11.651], [-8.26, 13.6, 11.736], [-4.004, 5.641, 11.763], [0.281, 9.649, 11.716], [-7.665, 5.686, 11.696], [0.028, 5.858, 11.717], [-2.064, 7.354, 12.432], [1.696, 7.456, 13.142], [1.819, 3.816, 12.641], [-1.659, 4.64, 13.306], [-6.062, 13.118, 13.056], [-3.84, 11.23, 13.222], [-8.122, 7.744, 13.19], [-4.023, 3.749, 13.857], [-10.709, 7.811, 13.817], [-1.534, 2.112, 13.825], [-5.923, 5.76, 13.663], [-6.196, 10.732, 13.99], [-2.144, 9.326, 14.04], [-0.409, 6.806, 14.604], [-8.483, 12.768, 14.588], [-3.518, 6.616, 14.647], [-6.2, 8.013, 14.858], [-8.831, 9.839, 14.708], [0.337, 3.964, 14.893], [-0.009, 9.45, 15.888], [-2.749, 11.673, 15.576], [-5.947, 13.39, 15.796], [2.502, 7.659, 15.775], [-4.064, 4.648, 16.385], [-7.335, 6.29, 16.505], [-10.019, 8.207, 16.42], [-1.192, 2.558, 16.453], [-2.027, 7.817, 16.43], [-4.657, 9.758, 15.981], [-7.4, 11.257, 16.57], [1.145, 5.683, 16.628], [-1.484, 5.248, 17.007], [-4.699, 7.371, 17.268], [-7.49, 8.774, 17.444], [1.588, 3.013, 17.378], [-2.685, 9.883, 17.838], [-5.068, 11.601, 17.842], [-7.985, 13.578, 17.943], [0.72, 7.94, 18.17], [-3.011, 3.111, 18.254], [-5.864, 4.936, 18.297], [-9.054, 6.701, 18.602], [-0.202, 1.022, 18.34], [-2.165, 7.351, 19.0], [-5.26, 9.253, 19.44], [-7.774, 11.045, 19.297], [0.964, 5.267, 19.161], [-1.802, 4.868, 19.627], [-4.743, 6.731, 19.877], [-7.784, 8.516, 20.146], [0.948, 2.762, 19.943], [-0.851, 9.488, 19.807], [-3.582, 11.204, 20.101], [-6.667, 13.152, 20.34], [2.494, 7.242, 20.206], [-4.467, 4.137, 20.734], [-7.182, 6.033, 20.746], [-10.406, 8.046, 20.97], [-1.68, 2.067, 20.721], [0.031, 7.419, 21.137], [-2.92, 9.06, 21.566], [-6.069, 10.981, 21.695], [-8.942, 13.027, 21.923], [-2.854, 6.293, 21.638], [-5.733, 8.158, 22.065], [-8.868, 10.183, 21.977], [-0.223, 4.436, 21.579]]}, "structure_relaxed_in_r2scan": {"lattice_angstrom": [[3.846, 7.693, 0.0], [-11.539, 7.693, 0.0], [2.606, -2.024, 37.351]], "species": ["Au", "Au", "Ga", "Ga", "Au", "Ga", "Ga", "Ga", "Au", "Ga", "Au", "Ga", "Ga", "Au", "Au", "Au", "Au", "Au", "Au", "Au", "Au", "Au", "Au", "Au", "Si", "Si", "Si", "Si", "Si", "Si", "Si", "Si", "Si", "Si", "Si", "Si", "Si", "Si", "Si", "Si", "Si", "Si", "Si", "Si", "Si", "Si", "Si", "Si", "Si", "Si", "Si", "Si", "Si", "Si", "Si", "Si", "Si", "Si", "Si", "Si", "Si", "Si", "Si", "Si", "Si", "Si", "Si", "Si", "Si", "Si", "Si", "Si", "Si", "Si", "Si", "Si", "Si", "Si", "Si", "Si", "Si", "Si", "Si", "Si", "Si", "Si", "Si", "Si", "Si", "Si", "Si", "Si", "Si", "Si", "Si", "Si", "Si", "Si", "Si", "Si", "Si", "Si", "Si", "Si", "Si", "Si", "Si", "Si", "Si", "Si", "Si", "Si", "Si", "Si", "Si", "Si", "Si", "Si", "Si", "Si", "Si", "Si", "Si", "Si", "Si", "Si", "Si", "Si", "Si", "Si", "Si", "Si", "Si", "Si", "Si", "Si", "Si", "Si", "Si", "Si", "Si", "Si", "Si", "Si", "Si", "Si", "Si", "Si", "Si", "Si", "Si", "Si", "Au", "Au", "Au", "Au", "Au", "Au", "Au", "Au", "Ga", "Ga", "Ga", "Ga", "Ga", "Ga", "Ga", "Au", "Au", "Au", "Ga", "Au", "Au", "Au", "Au", "Au", "Au", "Au", "Au", "Au", "Au", "Au", "Au", "Ga", "Ga", "Ga", "Ga", "Ga", "Ga", "Ga", "Ga", "Au", "Au", "Au", "Au", "Au", "Au", "Au", "Au", "Au", "Au", "Au", "Au", "Au", "Au", "Au", "Au", "Ga", "Ga", "Ga", "Ga", "Ga", "Ga", "Ga", "Ga", "Au", "Au", "Au", "Au", "Au", "Au", "Au", "Au", "Au", "Au", "Au", "Au"], "cartesian_positions_angstrom": [[3.305, 7.981, -14.631], [-6.096, 13.503, -14.681], [-1.308, 10.882, -14.449], [-3.813, 12.341, -14.199], [-5.33, 5.728, -14.415], [-1.64, 3.07, -13.833], [-9.567, 8.33, -13.967], [1.401, 6.908, -13.17], [-4.084, 9.742, -13.669], [-2.057, 8.076, -13.76], [0.136, 9.31, -13.098], [-9.076, 12.012, -13.399], [-6.126, 8.008, -13.239], [-2.684, 5.601, -13.187], [-7.952, 9.942, -12.608], [-0.008, 4.74, -12.546], [-8.406, 6.498, -12.5], [0.078, 1.701, -12.326], [-7.714, 14.067, -12.288], [-3.808, 3.829, -11.522], [-3.83, 7.726, -11.653], [-3.873, 11.538, -11.595], [-0.211, 7.274, -11.173], [-7.099, 8.104, -10.711], [-3.821, 5.794, -10.19], [-0.035, 9.5, -10.236], [-7.758, 10.511, -10.217], [-3.852, 9.633, -10.175], [-7.663, 12.959, -10.169], [-0.027, 2.63, -10.138], [-7.684, 5.745, -10.138], [0.003, 5.092, -10.023], [-9.616, 9.799, -8.902], [-1.944, 1.968, -8.9], [-5.826, 9.654, -8.905], [-1.92, 9.586, -8.84], [-5.742, 5.756, -8.829], [-1.933, 5.724, -8.809], [1.964, 5.687, -8.84], [-5.78, 13.454, -8.836], [-9.626, 7.77, -7.588], [1.958, 7.694, -7.57], [-5.782, 7.714, -7.5], [-1.904, 7.669, -7.476], [-1.919, 11.519, -7.478], [-5.758, 11.549, -7.453], [-1.994, 3.817, -7.437], [1.92, 3.868, -7.368], [-7.674, 11.536, -6.085], [-7.68, 15.398, -6.163], [-3.847, 7.696, -6.132], [-3.836, 11.533, -6.113], [-7.72, 7.704, -6.157], [-0.042, 3.845, -6.099], [0.041, 7.695, -6.15], [-3.88, 3.839, -6.084], [-7.693, 13.462, -4.76], [0.0, 1.923, -4.76], [-3.846, 9.616, -4.76], [-7.693, 5.77, -4.76], [-7.693, 9.616, -4.76], [0.0, 5.77, -4.76], [0.0, 9.616, -4.76], [-3.846, 5.77, -4.76], [-5.77, 9.616, -3.4], [-5.77, 13.462, -3.4], [-1.923, 5.77, -3.4], [-1.923, 9.616, -3.4], [-5.77, 5.77, -3.4], [-9.616, 9.616, -3.4], [1.923, 5.77, -3.4], [-1.923, 1.923, -3.4], [-5.77, 11.539, -2.04], [-9.616, 7.693, -2.04], [-1.923, 7.693, -2.04], [-1.923, 11.539, -2.04], [-5.77, 7.693, -2.04], [-9.616, 11.539, -2.04], [1.923, 7.693, -2.04], [-1.923, 3.846, -2.04], [-3.846, 7.693, -0.68], [-3.846, 11.539, -0.68], [0.0, 3.846, -0.68], [0.0, 7.693, -0.68], [-3.846, 3.846, -0.68], [-7.693, 7.693, -0.68], [-7.693, 11.539, -0.68], [3.846, 7.693, -0.68], [-3.846, 9.616, 0.68], [-7.693, 5.77, 0.68], [0.0, 5.77, 0.68], [0.0, 9.616, 0.68], [-3.846, 5.77, 0.68], [-7.693, 9.616, 0.68], [-7.693, 13.462, 0.68], [0.0, 1.923, 0.68], [-1.923, 5.77, 2.04], [-1.923, 9.616, 2.04], [-9.616, 9.616, 2.04], [1.923, 5.77, 2.04], [-1.923, 1.923, 2.04], [-5.77, 5.77, 2.04], [-5.77, 9.616, 2.04], [-5.77, 13.462, 2.04], [-1.923, 7.693, 3.4], [-1.923, 11.539, 3.4], [-9.616, 11.539, 3.4], [1.923, 7.693, 3.4], [-1.923, 3.846, 3.4], [-5.77, 7.693, 3.4], [-5.77, 11.539, 3.4], [-9.616, 7.693, 3.4], [0.0, 3.846, 4.76], [0.0, 7.693, 4.76], [-7.693, 7.693, 4.76], [-7.693, 11.539, 4.76], [3.846, 7.693, 4.76], [-3.846, 3.846, 4.76], [-3.846, 7.693, 4.76], [-3.846, 11.539, 4.76], [0.01, 5.769, 6.1], [-0.006, 9.62, 6.119], [-7.697, 9.614, 6.13], [-7.672, 13.467, 6.125], [0.008, 1.927, 6.123], [-3.839, 5.769, 6.139], [-3.874, 9.62, 6.129], [-7.688, 5.767, 6.122], [1.926, 5.8, 7.45], [-1.94, 9.601, 7.462], [-1.922, 1.952, 7.469], [-1.887, 5.75, 7.476], [-5.793, 9.62, 7.522], [-5.777, 5.773, 7.498], [-5.749, 13.46, 7.501], [-9.615, 9.625, 7.497], [1.919, 7.727, 8.814], [-1.904, 7.676, 8.814], [-1.934, 11.517, 8.834], [1.927, 3.896, 8.809], [-5.798, 7.688, 8.891], [-5.79, 11.551, 8.899], [-1.913, 3.845, 8.881], [-9.604, 7.694, 8.871], [-3.825, 7.524, 10.15], [-3.867, 3.813, 10.195], [0.016, 7.809, 10.191], [-7.744, 11.732, 10.213], [3.829, 7.719, 10.169], [-3.841, 11.462, 10.195], [0.046, 3.871, 10.218], [-7.711, 7.692, 10.271], [-3.385, 9.473, 11.496], [0.342, 1.917, 11.617], [-7.884, 9.747, 11.592], [-8.133, 13.624, 11.744], [-3.907, 5.671, 11.743], [0.331, 9.67, 11.699], [-7.713, 5.699, 11.674], [0.074, 5.841, 11.702], [-1.976, 7.425, 12.406], [1.674, 7.474, 13.093], [1.859, 3.877, 12.575], [-1.662, 4.605, 13.197], [-6.018, 13.062, 13.222], [-3.874, 11.232, 13.244], [-8.164, 7.76, 13.219], [-4.014, 3.761, 13.868], [-10.74, 7.804, 13.766], [-1.548, 2.099, 13.86], [-5.921, 5.737, 13.607], [-6.226, 10.569, 13.889], [-2.17, 9.34, 14.078], [-0.42, 6.756, 14.569], [-8.472, 12.787, 14.582], [-3.531, 6.625, 14.578], [-6.218, 7.948, 14.885], [-8.908, 9.862, 14.636], [0.348, 3.968, 14.822], [-0.009, 9.354, 15.853], [-2.77, 11.673, 15.567], [-5.999, 13.368, 15.907], [2.548, 7.643, 15.808], [-4.133, 4.671, 16.378], [-7.382, 6.277, 16.499], [-10.044, 8.216, 16.37], [-1.095, 2.527, 16.463], [-2.051, 7.778, 16.394], [-4.731, 9.783, 15.965], [-7.479, 11.266, 16.561], [1.125, 5.675, 16.633], [-1.523, 5.203, 16.894], [-4.697, 7.28, 17.226], [-7.53, 8.77, 17.439], [1.522, 3.0, 17.353], [-2.767, 9.823, 17.792], [-5.1, 11.568, 17.913], [-8.024, 13.592, 18.015], [0.744, 7.913, 18.186], [-2.998, 3.085, 18.134], [-5.919, 4.884, 18.313], [-9.102, 6.716, 18.614], [-0.148, 0.985, 18.41], [-2.159, 7.303, 18.972], [-5.265, 9.185, 19.415], [-7.795, 11.029, 19.273], [1.009, 5.263, 19.206], [-1.763, 4.833, 19.552], [-4.708, 6.666, 19.825], [-7.74, 8.493, 20.143], [1.02, 2.768, 19.979], [-0.869, 9.52, 19.636], [-3.56, 11.162, 20.08], [-6.748, 13.169, 20.358], [2.45, 7.326, 20.354], [-4.398, 4.102, 20.666], [-7.234, 6.003, 20.665], [-10.376, 8.026, 21.002], [-1.649, 2.212, 20.617], [-0.073, 7.46, 21.112], [-2.834, 9.044, 21.466], [-6.026, 10.964, 21.602], [-8.935, 13.025, 21.994], [-2.867, 6.265, 21.635], [-5.588, 8.051, 22.0], [-8.769, 10.158, 21.973], [-0.213, 4.489, 21.591]]}}], "notes_on_the_results": {"notes": ["the learned potential has this contact's own cell up to 4% from r²SCAN's, so its choice of cells, and the strain energy that the interface energy rests on, are less sure"]}, "run_times": ["structure search with the learned potential PET-MAD, 2 runs (227 to 293 atoms): 1,088 to 1,448 s each on 16 vCPUs (AMD EPYC).", "r²SCAN relaxation in our DFT code (293 atoms): 885 s on 60 vCPUs (AMD EPYC).", "r²SCAN single point in our DFT code (293 atoms): 1,205 s on 60 vCPUs (AMD EPYC).", "r²SCAN relaxation in our DFT code (227 atoms): 619 s on 16 vCPUs (AMD EPYC).", "r²SCAN single point in our DFT code (227 atoms): 146 s on 60 vCPUs (AMD EPYC)."]}